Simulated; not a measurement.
{"formula": "Sc3AsOS", "space_group": "P2_1/m", "property": "band gap", "method": {"name": "HSE06, without phonons or spin–orbit coupling", "program": "dft", "known_error": "In our tests HSE06 closed several narrow gaps, of up to 0.3 eV, and an optical one of 0.75 eV. A zero can also be false where the real crystal has a lower symmetry."}, "notes": ["The calculation keeps the crystal's symmetry, so it could miss a gap that needs orbitals or charges to order, or atoms to pair."], "values": {"band_gap_eV": 0.0}, "structure": {"cell": {"a": 7.613, "b": 3.671, "c": 7.98, "beta": 99.48}, "sites": [["Sc", "2e", 0.0947, 0.25, 0.3397], ["Sc", "2e", 0.3291, 0.25, 0.995], ["Sc", "2e", 0.6033, 0.25, 0.3567], ["As", "2e", 0.6653, 0.25, 0.7097], ["O", "2e", 0.6, 0.25, 0.0915], ["S", "2e", 0.1498, 0.25, 0.6669]], "relaxed_in": "r²SCAN", "starting_structure": "a calculated one from the Alexandria database"}, "ground_state": {"method": "r²SCAN", "program": "dft", "energy_above_hull_meV_per_atom": 102, "band_gap_eV": 0.0, "magnetic_order": "none"}, "run_times": {"this_property": ["HSE06 single point with band energies (12 atoms, 72 k-points, bands at 13 k-points): 41 s on 16 vCPUs (AMD EPYC)."]}}